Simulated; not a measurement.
{"formula": "Ba2Pd3As5", "space_group": "Ibam", "property": "electric field gradients and quadrupole couplings", "method": {"name": "r²SCAN", "program": "dft", "known_error": "In our tests on 74 crystals, 83 quadrupole couplings of various elements lay typically 10% from the measured ones, and within 25% four times in five, though small ones can be far off."}, "notes": ["The gradients are for atoms at rest. Vzz is the tensor's principal value of largest size. A coupling is the size of eQVzz/h, for the isotope's tabulated quadrupole moment Q (Stone, IAEA, INDC(NDS)-0833, 2021). A site's number counts its element's sites in the structure's order."], "caution": "Some of these results are doubtful; see the notes after them.", "values": {"sites": {"Ba": {"Vzz_1e21_V_per_m2": 4.75, "asymmetry": 0.35, "isotope": "137Ba", "quadrupole_coupling_size_MHz": 27.1, "highest_NQR_line_MHz": 13.8}, "Pd1": {"Vzz_1e21_V_per_m2": null}, "Pd2": {"Vzz_1e21_V_per_m2": null}, "As1": {"Vzz_1e21_V_per_m2": -10.3, "asymmetry": 0.56, "Vzz_axis": "along a", "isotope": "75As", "quadrupole_coupling_size_MHz": 77.6, "highest_NQR_line_MHz": 40.7}, "As2": {"Vzz_1e21_V_per_m2": -20.4, "asymmetry": 0.19, "Vzz_axis": "at 46° to its shortest bond (to Pd)", "isotope": "75As", "quadrupole_coupling_size_MHz": 154, "highest_NQR_line_MHz": 77.3}, "As3": {"Vzz_1e21_V_per_m2": -12.6, "asymmetry": 0.09, "Vzz_axis": "at 47° to its shortest bond (to Pd)", "isotope": "75As", "quadrupole_coupling_size_MHz": 95.1, "highest_NQR_line_MHz": 47.6}}}, "structure": {"cell": {"a": 10.437, "b": 12.454, "c": 6.689}, "sites": [["Ba", "8j", 0.2362, 0.3738, 0], ["Pd", "4a", 0, 0, 0.25], ["Pd", "8j", 0.0995, 0.6372, 0], ["As", "4b", 0.5, 0, 0.25], ["As", "8g", 0, 0.2251, 0.25], ["As", "8j", 0.1445, 0.111, 0]], "relaxed_in": "r²SCAN", "starting_structure": "a calculated one from the Alexandria database"}, "ground_state": {"method": "r²SCAN", "program": "dft", "energy_above_hull_meV_per_atom": 89, "magnetic_order": "none"}, "notes_on_the_results": {"notes": ["In 10²¹ V/m², Vzz comes out as +0.86 (asymmetry 0.83) at Pd1 and −1.2 (asymmetry 0.68) at Pd2. That isn't given as a value, since it's what is left of large parts that cancel, on which our codes have disagreed.", "By Löwdin's projections, As1's p orbital along the axis of Vzz holds 1.28 electrons, and the two across it 1.14 each on average; As2's p orbital along the axis of Vzz holds 1.32 electrons, and the two across it 1.01 each on average; As3's p orbital along the axis of Vzz holds 1.30 electrons, and the two across it 1.10 each on average. These counts move charge from anions to cations, so they compare only between sites with like neighbours, and to about 0.03 electron. In our tests such counts followed large changes of a gradient, but not always those of about 10%.", "At Ba, a coarser mesh of k-points may change the gradient by up to a quarter, or by 0.04 × 10²¹ V/m² where it is small.", "Where the asymmetry is near 1, Vzz's sign and axis say little."]}, "run_times": {"this_property": ["r²SCAN single point with electric field gradients, 2 runs (20 atoms): 28 s (256 k-points) and 42 s (576 k-points) on 16 vCPUs (Intel Xeon).", "r²SCAN single point (20 atoms, 256 k-points): 50 s on 16 vCPUs (Intel Xeon).", "Together these used 32 vCPU-minutes."]}}